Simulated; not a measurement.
{"formula": "EuMnFeCmO6", "space_group": "F-43m", "property": "relaxed structure and formation energy", "method": {"name": "r²SCAN+U (U = 1.7 eV on Mn and 2.5 eV on Fe)", "program": "dft", "known_error": "On oxides and halides with a U in our tests, it missed measured formation enthalpies by 0.03 eV per atom and volumes by 1% on average."}, "notes": ["DFT took every step of the relaxation. No distortion of lower symmetry was looked for, except any that an order of spins or orbitals brings, so the crystal may be unstable against one.", "The values with spin–orbit coupling rest on a further run, with no atom moved and the spins started along c. All the others leave it out. With Pa to Cm we haven't tested the coupling's effect on the formation energy against measurement, and it can differ much between functionals and between programs.", "The hull is built from a list of measured and predicted phases of these elements, in the same method. Most of those were relaxed by a learned potential and then loosely by DFT, which in a few left the potential's cell as it was.", "The energies of the metals with a U, and of O₂, F₂ and Cl₂, each have a shift that is fitted to measured formation enthalpies.", "The density takes Cm's mass number as 247.", "Our list of phases has no other structure of this formula, so none was compared.", "Nearly all the compounds of Cm from which the hull is built are copies of like elements' compounds, so a missing competing phase is likelier than usual.", "r²SCAN can make the volume of a compound of divalent Eu 5% too small.", "Curium has no stable isotope, so this crystal is radioactive.", "r²SCAN+U can choose the wrong magnetic order, or give one to a crystal that really has none."], "caution": "Some of these results are doubtful; see the notes after them.", "structure": {"cell": {"a": 7.674}, "sites": [["Eu", "4a", 0, 0, 0], ["Mn", "4c", 0.25, 0.25, 0.25], ["Fe", "4d", 0.75, 0.75, 0.75], ["Cm", "4b", 0.5, 0.5, 0.5], ["O", "24g", 0.0051, 0.25, 0.25]], "relaxed_in": "r²SCAN+U (U = 1.7 eV on Mn and 2.5 eV on Fe)", "before_relaxation": {"source": "a guess, made by putting other elements into another crystal's structure, with its cell estimated from like compounds, by learned potentials and a fit to DFT's volumes", "space_group": "F-43m", "cell": {"a": 7.914}, "sites": [["Eu", "4a", 0, 0, 0], ["Mn", "4c", 0.25, 0.25, 0.25], ["Fe", "4d", 0.75, 0.75, 0.75], ["Cm", "4b", 0.5, 0.5, 0.5], ["O", "24g", 0.0015, 0.25, 0.25]]}}, "values": {"formation_energy_eV_per_atom": -2.614, "energy_above_hull_meV_per_atom": 107, "band_gap_eV": 0.0, "states_at_fermi_level_per_eV_per_atom": 0.2, "unenhanced_sommerfeld_coefficient_mJ_per_K2_per_mol_of_atoms": 0.48, "density_g_per_cm3": 8.91, "volume_Å3_per_atom": 11.3, "magnetic_order": "ferrimagnetic", "kind_of_order_is_decided_in_this_method": true, "net_moment_μB_per_formula_unit": 8.0, "formation_energy_with_spin_orbit_eV_per_atom": -2.603, "band_gap_with_spin_orbit_eV": 0.0, "states_at_fermi_level_with_spin_orbit_per_eV_per_atom": 0.47, "dimensions_of_bonding": 3, "is_polar": false, "nearest_neighbours_Å": {"Mn–O": 1.88, "Fe–O": 1.96, "Cm–O": 2.71, "Eu–O": 2.71}, "neighbours": {"Eu": "12 O at 2.71 Å [EuO₁₂ cuboctahedron]", "Mn": "6 O at 1.88 Å [MnO₆ octahedron]", "Fe": "6 O at 1.96 Å [FeO₆ octahedron]", "Cm": "12 O at 2.71 Å [CmO₁₂ cuboctahedron]", "O": "1 Mn at 1.88 Å, 1 Fe at 1.96 Å (Mn–O–Fe 180°), 2 Eu at 2.71 Å and 2 Cm at 2.71 Å"}, "shortest_distances_of_other_pairs_Å": {"Eu–Mn": 3.32, "Eu–Fe": 3.32, "Mn–Cm": 3.32, "Fe–Cm": 3.32, "Eu–Cm": 3.84, "Mn–Fe": 3.84}, "lowest_mixture_of_other_formulas": [{"formula": "FeCmO3", "space_group": "Pnma", "share_of_atoms": 0.5, "formation_energy_eV_per_atom": -2.718, "structure_is_by_analogy": true}, {"formula": "EuMnO3", "space_group": "Pnma", "share_of_atoms": 0.5, "formation_energy_eV_per_atom": -2.725, "structure_is_from": "the Materials Project"}], "energy_above_that_mixture_meV_per_atom": 107}, "notes_on_the_results": {"notes": ["The states at the Fermi level are averaged over about 0.1 eV. Its bands overlap so little that this average may be what gives it most of them, so they and the Sommerfeld coefficient are only rough.", "Through its 12 O, Eu shares faces with 4 Mn, 4 Fe and 6 Cm, and corners with 12 Eu. Through its 6 O, Mn shares faces with 4 Eu and 4 Cm, and corners with 6 Fe. Through its 6 O, Fe shares faces with 4 Eu and 4 Cm, and corners with 6 Mn. Through its 12 O, Cm shares faces with 6 Eu, 4 Mn and 4 Fe, and corners with 12 Cm.", "The formation energy is relative to distorted bcc Eu (antiferromagnetic in r²SCAN), Mn's fitted energy, Fe's fitted energy, antiferromagnetic distorted double hcp Cm and O₂'s fitted energy.", "The relaxed crystal is itself among the listed phases, one built by analogy with a form of NdEuMnFeO₆.", "Occupations of the d shells' natural orbitals, out of 1 for each spin, with U = 2.5 eV on Fe and 1.7 eV on Mn: Mn, majority 0.99 × 3, 0.51 × 2 and minority 0.28 × 2, 0.15 × 3; Fe, majority 1.00 × 3, 0.97 × 2 and minority 0.22 × 2, 0.16 × 3.", "The electrons with a U may settle in several states, and this is the lowest that a search found in this cell.", "It has no gap, as the valence and conduction bands overlap, by at least 0.10 eV. r²SCAN puts europium's filled 4f states too high, which often closes a gap, and then makes its magnetic order unreliable. In that functional the crystal's electrons nearly fill whole bands, so the real one may well be a semiconductor.", "With spin–orbit coupling it has no gap, as the valence and conduction bands, of both spins together, overlap by at least 0.09 eV. Without it there is none, as they overlap by at least 0.10 eV. The two overlaps come from different k-points, so a change in them needn't all be the coupling's."]}, "run_times": {"relaxation_and_ground_state": ["r²SCAN+U single point, 40 runs (spin-polarised): from 20 s (10 atoms, 4×4×4 k-mesh) to 3.5 min (20 atoms, 108 k-points, light settings) on 4 vCPUs (Intel Xeon), summing to 47 min.", "r²SCAN+U single point, 5 runs (20 atoms, spin-polarised): from 31 s (108 k-points, light settings) to 4.0 min (512 k-points) on 16 vCPUs (Intel Xeon), summing to 7.5 min.", "r²SCAN+U search for the lowest filling of the orbitals, 2 runs (10 atoms, 3×3×3 k-mesh, spin-polarised, light settings): 23 to 52 s each on 4 vCPUs (Intel Xeon).", "r²SCAN+U relaxation, 6 runs (spin-polarised): from 1.7 min (10 atoms, 1,024 k-points, 5 steps) to 28 min (20 atoms, 200 k-points, 20 steps) on 16 vCPUs (Intel Xeon), summing to 78 min.", "r²SCAN+U relaxation, stopped by an error (20 atoms, 245 k-points, spin-polarised, 29 steps): 53 min on 16 vCPUs (Intel Xeon).", "r²SCAN+U single point with band energies, 2 runs (10 atoms, 1,024 k-points, spin-polarised): 53 s (bands at 72 k-points) and 61 s (bands at 232 k-points) on 16 vCPUs (Intel Xeon).", "r²SCAN+U single point with band energies, 3 runs (10 atoms, 1,024 k-points, spin-polarised): from 2.3 min (bands at 12 k-points) to 2.3 min (bands at 11 k-points) on 4 vCPUs (Intel Xeon), summing to 6.9 min.", "r²SCAN+U single point with density of states (10 atoms, 6×6×6 k-mesh, 12×12×12 k-mesh for the density of states, spin-polarised): 71 s on 4 vCPUs (Intel Xeon).", "r²SCAN+U+SOC single point with density of states (10 atoms, 6×6×6 k-mesh, 12×12×12 k-mesh for the density of states): 3.7 min on 16 vCPUs (Intel Xeon).", "r²SCAN+U+SOC single point with band energies (10 atoms, 6×6×6 k-mesh, bands at 15 k-points): 4.8 min on 4 vCPUs (Intel Xeon).", "Together these used 43 vCPU-hours."]}}